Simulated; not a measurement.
{"material": "amorphous SiO₂/largely crystalline HfO₂ with an oxide layer of 75% Zr and 25% Sn", "family": "dipole layers between amorphous silica and largely crystalline hafnia", "design": {"dopant": "Zr", "codopant": "Sn", "share": 25}, "added_cations_1e14_per_cm2": {"Sn": 1.81, "Zr": 5.44}, "method": "Learned potentials made this structure. NEP89 quenched the two films, and PET-MAD relaxed them, and then, with every mass set to 25 u, melted the middle of the stack at 5000 K, held it at 3200 K for 4.5 ps, cooled it to 1400 K in 9 ps and then to 100 K, and relaxed it. r²SCAN at 500 eV (PAW, Γ point, dipole correction) then relaxed it for up to 12 steps, towards 0.12 eV/Å. Atoms tagged 0 stayed where the potentials put them, and those tagged 2 moved as one body. The undoped stacks' and crystalline oxides' values were calculated beforehand in the DFT code, with the same PAW files. A threshold shift is the vacuum step of a blank, which is the same stack with a layer of HfO₂, less this stack's.", "check_against_measurements": "This method missed its check: for six elements, differences between mean shifts were 0.32 V off, where 0.25 was allowed and predicting no change gives 0.44. That supports a large change's direction, and not its size. The other quantities are unchecked. No measured shift was compared for Sn. No measured shift was compared for Zr.", "limits": "There is no silicon channel, gate metal or fixed charge, and the layer was put at the interface by hand. The potentials have no explicit long-range electrostatics. PET-MAD's energies favour large dipoles more than r²SCAN's do, so it probably exaggerates differences between layers. The slab's free faces can set its gap. The melt's height is fixed by an assumed volume for each oxide, which the added thickness mostly repeats.", "note": "This is one small glass. Its step scatters from glass to glass by 0.6 to 1.2 V, depending on the layer, so only the mean of many is a prediction. A state's shares are as the DFT code divides it among the atoms, and another division would give other shares.", "zero_of_the_shifts": "The blank only adds HfO₂ to HfO₂, which should shift nothing, yet its vacuum step lies 0.26 ± 0.05 V from that of the stack with no layer, for an unknown cause. So the zero of these shifts is unsure by about that much, and those from the blank were mostly more negative than the measured ones. This layer's mean shift is negative from the blank and positive from the stack with no layer, so the calculation doesn't show which way it moves a threshold.", "threshold_shift_of_all_cells_V": {"mean": -0.15, "standard_error": 0.069, "cells": 124, "mean_from_the_stack_with_no_layer": 0.107}, "r2SCAN": {"vacuum_step_hafnia_less_silica_eV": -1.296, "slab_gap_eV": 2.18, "highest_filled_state_shares": {"O": 0.95, "Si": 0.0, "Hf": 0.05, "Zr": 0.0, "Sn": 0.0}, "lowest_empty_state_shares": {"O": 0.55, "Si": 0.0, "Hf": 0.04, "Zr": 0.01, "Sn": 0.4}, "threshold_shift_V": -0.379, "largest_force_left_eV_per_angstrom": 0.084, "dopants": {"Sn": {"effective_coordination_number": 3.96, "oxygen_bond_angstrom": 1.975, "share_of_its_oxygens_on_Si": 0.0, "share_of_its_oxygens_on_Hf": 0.88}, "Zr": {"effective_coordination_number": 4.93, "oxygen_bond_angstrom": 2.053, "share_of_its_oxygens_on_Si": 0.24, "share_of_its_oxygens_on_Hf": 0.6}}, "Si_O_Si_bridges": 45, "oxygens_on_one_Si": 6, "O_O_bonds": 0}, "structure_from_the_learned_potentials": {"cell_angstrom": [10.5, 10.5, 29.0], "elements": "O O O Si O O O Si Si Si O O O O Si O O O O O O O O O O Si Si O O O Si Si O Si O O Si O O O Si Si Si O Si O O Si O O O O O O O O Si O Si O O Si Si O Si O Si Si O Si O O O Hf O O Hf O O Hf O O O Hf O O Hf Hf Hf O O Hf Hf O O O Hf Hf O O O O O O O Hf O Hf Hf Hf O O O O O O O Hf O O Hf O O Hf O Hf O O O Hf Hf O Hf O O O O O O O O Hf Hf O O O O O Zr Sn O Zr Zr O O O O O O O O Sn Zr Zr O O Zr O", "tags": "100111011010110110000010100110101110001000001010011100100010110000110111221221111112122221112211212222122111121212221111221121111111212112222121111111111111111111111111", "positions_angstrom": [[8.43, 10.405, 11.858], [8.244, 7.063, 5.037], [1.873, 1.411, 6.856], [3.361, 3.066, 12.129], [3.438, 3.965, 13.433], [2.364, 6.155, 9.988], [1.326, 9.439, 7.126], [7.438, 6.483, 10.718], [9.877, 2.733, 9.433], [7.905, 9.722, 8.333], [7.287, 2.338, 12.203], [9.821, 8.393, 6.315], [8.26, 5.428, 11.613], [2.107, 2.11, 12.432], [4.308, 3.884, 6.246], [0.925, 0.117, 11.263], [5.835, 3.207, 9.979], [9.495, 9.501, 8.662], [7.973, 9.884, 5.122], [5.726, 4.216, 5.522], [7.394, 2.097, 5.39], [3.8, 10.243, 7.351], [9.934, 1.892, 12.473], [7.485, 3.846, 7.439], [7.47, 5.985, 9.177], [7.238, 3.66, 5.826], [0.405, 1.994, 6.606], [0.717, 2.629, 10.323], [5.701, 4.502, 12.302], [1.698, 5.361, 7.592], [5.153, 6.052, 12.422], [2.68, 9.256, 7.973], [3.429, 3.684, 10.599], [2.192, 9.624, 11.126], [8.728, 1.838, 10.13], [7.784, 0.582, 7.452], [1.443, 4.853, 6.062], [3.001, 4.612, 5.551], [4.752, 2.082, 12.134], [8.394, 4.509, 5.047], [8.338, 4.94, 8.297], [3.43, 1.327, 7.246], [1.965, 6.646, 8.532], [0.536, 7.417, 8.588], [7.369, 9.38, 11.207], [4.382, 4.26, 7.85], [9.396, 4.254, 9.298], [0.031, 8.687, 7.718], [7.431, 8.528, 7.294], [2.58, 9.637, 9.555], [3.346, 10.099, 12.173], [6.078, 9.567, 12.162], [0.649, 3.451, 5.969], [0.347, 5.81, 5.258], [7.015, 9.813, 9.668], [4.195, 2.248, 6.158], [9.213, 5.822, 5.574], [9.158, 5.789, 7.2], [5.998, 3.092, 11.608], [9.852, 1.128, 5.726], [3.58, 6.347, 12.244], [0.801, 1.674, 11.631], [8.248, 0.815, 5.898], [3.086, 7.684, 7.913], [8.273, 8.459, 5.879], [10.147, 2.132, 8.001], [2.161, 6.594, 11.534], [4.351, 3.33, 9.246], [3.798, 1.894, 8.718], [8.573, 1.487, 11.703], [0.13, 6.011, 16.094], [8.102, 7.939, 11.056], [9.112, 0.999, 21.687], [5.189, 9.835, 22.388], [3.552, 5.939, 15.724], [3.915, 2.693, 23.585], [5.388, 6.156, 22.075], [0.919, 0.934, 18.196], [9.437, 7.857, 21.2], [1.402, 4.326, 19.719], [8.219, 6.88, 18.63], [2.766, 9.484, 19.764], [6.895, 10.42, 15.243], [2.808, 7.718, 23.332], [6.346, 5.056, 18.578], [1.02, 4.369, 21.892], [5.282, 2.622, 22.045], [7.742, 0.956, 23.223], [0.351, 6.365, 21.875], [5.869, 4.172, 15.302], [10.434, 9.563, 19.706], [6.449, 0.609, 19.364], [2.568, 4.372, 23.194], [3.369, 9.673, 23.78], [8.87, 3.908, 21.396], [7.187, 6.68, 21.01], [10.45, 2.567, 22.152], [9.725, 2.157, 18.654], [5.988, 8.104, 22.877], [6.837, 5.943, 23.572], [3.775, 4.276, 21.549], [6.303, 4.341, 21.668], [9.268, 8.617, 17.17], [8.702, 9.477, 23.185], [1.114, 8.313, 22.422], [10.056, 7.812, 18.959], [2.907, 0.309, 16.803], [5.159, 0.329, 16.415], [3.134, 7.546, 19.55], [7.963, 7.577, 22.746], [9.604, 1.949, 16.558], [9.111, 2.626, 23.705], [4.523, 9.311, 14.988], [1.437, 2.702, 23.757], [1.539, 6.127, 23.636], [1.092, 0.71, 22.217], [1.418, 7.417, 18.123], [6.238, 7.688, 18.773], [10.115, 10.224, 15.297], [10.097, 5.728, 19.902], [10.2, 9.806, 21.624], [3.842, 7.746, 21.674], [4.5, 1.576, 14.912], [3.982, 3.64, 15.334], [6.126, 0.013, 23.963], [2.798, 0.804, 19.053], [5.584, 2.522, 19.925], [2.854, 2.836, 19.495], [2.875, 5.267, 18.54], [4.544, 4.198, 19.292], [8.09, 5.118, 19.853], [0.403, 2.531, 20.203], [7.874, 4.269, 23.07], [6.654, 7.163, 16.579], [6.406, 0.894, 21.658], [8.413, 0.619, 18.739], [4.847, 6.368, 19.954], [6.636, 2.708, 23.553], [9.267, 6.002, 23.082], [3.792, 0.896, 21.709], [3.993, 5.984, 23.594], [8.266, 10.485, 16.627], [2.668, 1.092, 23.356], [8.198, 3.412, 18.764], [1.882, 3.882, 15.917], [9.806, 4.098, 14.039], [8.816, 7.024, 14.241], [4.594, 3.474, 17.385], [9.625, 5.709, 13.001], [1.932, 5.805, 16.862], [1.915, 6.307, 20.58], [4.958, 7.378, 15.6], [4.841, 0.045, 13.312], [0.949, 5.832, 12.246], [5.999, 9.272, 20.22], [6.692, 1.623, 17.13], [5.889, 6.708, 11.132], [6.619, 9.581, 17.736], [5.557, 6.724, 13.827], [1.748, 8.157, 11.583], [4.658, 0.592, 18.408], [1.034, 0.343, 16.342], [6.716, 3.694, 17.035], [10.247, 3.865, 15.927], [0.348, 3.948, 18.047], [4.415, 7.784, 17.818], [8.64, 6.833, 16.163], [8.409, 4.779, 16.41]]}, "structure_after_r2SCAN": {"cell_angstrom": [10.5, 10.5, 29.0], "elements": "O O O Si O O O Si Si Si O O O O Si O O O O O O O O O O Si Si O O O Si Si O Si O O Si O O O Si Si Si O Si O O Si O O O O O O O O Si O Si O O Si Si O Si O Si Si O Si O O O Hf O O Hf O O Hf O O O Hf O O Hf Hf Hf O O Hf Hf O O O Hf Hf O O O O O O O Hf O Hf Hf Hf O O O O O O O Hf O O Hf O O Hf O Hf O O O Hf Hf O Hf O O O O O O O O Hf Hf O O O O O Zr Sn O Zr Zr O O O O O O O O Sn Zr Zr O O Zr O", "tags": "100111011010110110000010100110101110001000001010011100100010110000110111221221111112122221112211212222122111121212221111221121111111212112222121111111111111111111111111", "positions_angstrom": [[8.339, 10.382, 11.858], [8.244, 7.063, 5.037], [1.873, 1.411, 6.856], [3.306, 3.005, 12.072], [3.264, 3.949, 13.339], [2.318, 6.116, 9.985], [1.326, 9.439, 7.126], [7.341, 6.449, 10.683], [9.846, 2.718, 9.431], [7.905, 9.722, 8.333], [7.258, 2.34, 12.199], [9.821, 8.393, 6.315], [8.134, 5.363, 11.566], [2.087, 2.007, 12.375], [4.308, 3.884, 6.246], [0.865, 0.054, 11.221], [5.817, 3.216, 9.99], [9.495, 9.501, 8.662], [7.973, 9.884, 5.122], [5.726, 4.216, 5.522], [7.394, 2.097, 5.39], [3.8, 10.243, 7.351], [9.904, 1.808, 12.474], [7.485, 3.846, 7.439], [7.435, 5.985, 9.138], [7.238, 3.66, 5.826], [0.405, 1.994, 6.606], [0.674, 2.606, 10.335], [5.611, 4.474, 12.332], [1.698, 5.361, 7.592], [5.06, 6.021, 12.399], [2.68, 9.256, 7.973], [3.39, 3.656, 10.563], [2.16, 9.587, 11.117], [8.7, 1.82, 10.131], [7.784, 0.582, 7.452], [1.443, 4.853, 6.062], [3.001, 4.612, 5.551], [4.716, 2.06, 12.123], [8.394, 4.509, 5.047], [8.338, 4.94, 8.297], [3.43, 1.327, 7.246], [1.965, 6.646, 8.532], [0.536, 7.417, 8.588], [7.296, 9.348, 11.191], [4.382, 4.26, 7.85], [9.378, 4.245, 9.305], [0.031, 8.687, 7.718], [7.431, 8.528, 7.294], [2.573, 9.628, 9.552], [3.298, 10.053, 12.168], [5.986, 9.497, 12.105], [0.649, 3.451, 5.969], [0.347, 5.81, 5.258], [6.995, 9.799, 9.649], [4.195, 2.248, 6.158], [9.213, 5.822, 5.574], [9.158, 5.789, 7.2], [5.954, 3.084, 11.622], [9.852, 1.128, 5.726], [3.486, 6.317, 12.238], [0.757, 1.605, 11.604], [8.248, 0.815, 5.898], [3.086, 7.684, 7.913], [8.273, 8.459, 5.879], [10.147, 2.132, 8.001], [2.074, 6.561, 11.523], [4.345, 3.328, 9.239], [3.798, 1.894, 8.718], [8.525, 1.459, 11.701], [-0.236, 5.894, 16.024], [8.011, 7.894, 11.054], [8.724, 0.824, 21.549], [4.8, 9.661, 22.25], [3.171, 5.886, 15.575], [3.527, 2.518, 23.447], [5.0, 5.982, 21.937], [0.502, 0.756, 18.039], [9.055, 7.685, 21.051], [1.003, 4.161, 19.575], [7.847, 6.703, 18.512], [2.343, 9.323, 19.649], [6.461, 10.429, 14.985], [2.42, 7.544, 23.194], [5.974, 4.891, 18.464], [0.632, 4.194, 21.754], [4.894, 2.448, 21.907], [7.354, 0.782, 23.085], [-0.038, 6.19, 21.737], [5.512, 4.1, 15.23], [10.012, 9.432, 19.563], [6.057, 0.468, 19.216], [2.18, 4.197, 23.056], [2.981, 9.499, 23.642], [8.486, 3.734, 21.265], [6.809, 6.494, 20.876], [10.062, 2.392, 22.014], [9.343, 1.969, 18.515], [5.599, 7.93, 22.739], [6.448, 5.769, 23.434], [3.386, 4.101, 21.411], [5.914, 4.167, 21.53], [8.836, 8.461, 17.052], [8.314, 9.302, 23.047], [0.726, 8.139, 22.284], [9.66, 7.679, 18.816], [2.485, 0.213, 16.673], [4.69, 0.221, 16.356], [2.741, 7.393, 19.432], [7.575, 7.403, 22.608], [9.225, 1.808, 16.39], [8.723, 2.451, 23.566], [4.197, 9.218, 14.939], [1.049, 2.527, 23.619], [1.15, 5.953, 23.498], [0.704, 0.535, 22.078], [1.043, 7.282, 18.01], [5.85, 7.502, 18.635], [9.657, 10.035, 15.195], [9.724, 5.54, 19.758], [9.811, 9.632, 21.485], [3.454, 7.571, 21.535], [4.135, 1.511, 14.846], [3.637, 3.52, 15.247], [5.738, -0.162, 23.825], [2.355, 0.64, 18.929], [5.217, 2.364, 19.79], [2.467, 2.671, 19.357], [2.485, 5.11, 18.405], [4.155, 4.034, 19.17], [7.717, 4.947, 19.721], [0.014, 2.351, 20.063], [7.486, 4.095, 22.932], [6.283, 7.008, 16.502], [6.017, 0.72, 21.52], [8.008, 0.444, 18.548], [4.468, 6.209, 19.813], [6.248, 2.534, 23.415], [8.878, 5.827, 22.944], [3.404, 0.722, 21.571], [3.605, 5.81, 23.456], [7.82, 10.36, 16.436], [2.279, 0.918, 23.218], [7.832, 3.242, 18.629], [1.543, 3.8, 15.799], [9.583, 4.04, 13.91], [8.565, 6.97, 14.156], [4.23, 3.311, 17.279], [9.49, 5.698, 12.948], [1.586, 5.709, 16.728], [1.537, 6.135, 20.458], [4.602, 7.29, 15.504], [4.816, -0.005, 13.328], [0.845, 5.821, 12.234], [5.655, 9.101, 20.042], [6.282, 1.477, 17.017], [5.785, 6.638, 11.08], [6.17, 9.461, 17.5], [5.439, 6.716, 13.797], [1.679, 8.124, 11.551], [4.229, 0.433, 18.34], [0.6, 0.268, 16.151], [6.356, 3.551, 16.927], [9.896, 3.743, 15.819], [-0.033, 3.739, 17.909], [4.025, 7.639, 17.704], [8.254, 6.686, 16.046], [8.059, 4.619, 16.276]]}, "run_times": ["melt and quench of 2 cells with the learned potential PET-MAD, 64 runs (168 atoms): 4,384 to 7,392 s each on 4 vCPUs (AMD EPYC).", "r²SCAN relaxation, 128 runs (168 atoms): 112 to 1,447 s each on 16 vCPUs (AMD EPYC, Intel Xeon).", "HSE06 single point, 4 runs (168 atoms): 461 to 690 s each on 16 vCPUs (AMD EPYC, Intel Xeon)."]}